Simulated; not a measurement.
{"formula": "Sr3As4", "space_group": "Fdd2", "property": "point defect", "of": {"defect": "Si on As's site", "site": ["As", "16b", 0.0859, 0.4978, 0.001]}, "method": {"name": "HSE06 supercell at one k-point, with the atoms held where r²SCAN+rVV10 left them after a search in PBEsol, and corrected for its size", "program": "VASP 6.6.1, with our DFT code for the band gap and the permittivities, and pydefect 0.10.1 for the correction", "known_error": "Only two deep acceptors' levels were checked, which were 0.06 and 0.13 eV deeper than measured."}, "notes": ["Charges from +1 to −1 were calculated, in a supercell of 56 atoms whose images lie 12.0 Å apart. There, at one mean-value k-point, away from Γ, VASP relaxed 13 defect structures with PBEsol, and then, with r²SCAN+rVV10, the best at each charge that the defect held. A relaxation stops, often at its first step in the second functional, once it is predicted to gain under 4 meV more in the first or 8 meV in the second, and that gain is counted. One that runs out of steps may have up to 50 meV left. The size correction (after Kumagai and Oba) uses a static permittivity of 13.5 to 18.7 by axis. Of two sites it is on the one that is lowest at a charge of −1, by 0.77 eV in PBEsol. Its other charges were started only there, and on another site its levels may differ.", "Only the nearest neighbours are listed, so longer bonds may be left out."], "caution": "The crystal's structure or ground state is in some doubt; see the notes after the results.", "structure": {"cell": {"a": 14.845, "b": 17.854, "c": 5.975}, "sites": [["Sr", "8a", 0, 0, 0], ["Sr", "16b", 0.002, 0.1672, 0.4745], ["As", "16b", 0.0859, 0.3299, 0.4811], ["As", "16b", 0.0859, 0.4978, 0.001]], "relaxed_in": "r²SCAN+rVV10", "starting_structure": "a measured one from the Crystallography Open Database"}, "values": {"host_band_gap_eV": 1.14, "stable_charges": [1, 0, -1], "transition_levels": [{"charges": "+1/0", "above_valence_band_eV": 0.31, "below_conduction_band_eV": 0.83}, {"charges": "0/-1", "above_valence_band_eV": 0.65, "below_conduction_band_eV": 0.49}]}, "ground_state": {"method": "r²SCAN+rVV10", "program": "our DFT code", "energy_above_hull_meV_per_atom": 0, "magnetic_order": "none"}, "notes_on_the_results": {"notes": ["VASP then ran HSE06 on four of the defect's structures and on the perfect cell, with the atoms held. Those are the states that were stable in r²SCAN or might become so, and the hybrid hasn't tested any other charge. The valence-band top is the perfect cell's highest level, moved by r²SCAN's step from its k-point to the true top, and the gap of 1.1 eV is HSE06's by our DFT code.", "As the Fermi level rises through the gap, the defect's charge goes from +1 to 0, then −1. (+1/0) lies 0.31 eV above the valence-band top and 0.83 eV below the conduction-band bottom. (0/−1) lies 0.65 eV above the valence-band top and 0.49 eV below the conduction-band bottom.", "Counting from the valence-band top, the study from r²SCAN+rVV10's energies, in the same gap, has (+1/0) at 0.21 eV; (0/−1) at 0.62 eV.", "At a charge of −1, it has 2 As at 2.44 Å, where As had 2 As at 2.47 to 2.55 Å. At a charge of 0, with one unpaired electron and 53% of the atoms' spin on one Si and one As, it has 2 As at 2.35 to 2.43 Å, where As had 2 As at 2.47 to 2.55 Å. At a charge of +1, it has 3 As at 2.33 to 2.48 Å, where As had 2 As at 2.47 to 2.55 Å, and lies 0.4 Å off the site, and one As atom has moved 2.4 Å towards the defect's site.", "The remaining notes are on the crystal's structure and ground state.", "At its size, the gap in r²SCAN+rVV10 is typically 20 to 40% too narrow, by our tests, and can be under half the real one."]}, "run_times": {"this_property": ["Our DFT code, r²SCAN single point, 2 runs (14 atoms): 14 s (24 k-points) and 41 s (160 k-points) on 4 vCPUs (AMD EPYC).", "Our DFT code, r²SCAN single point with band energies (14 atoms, 81 k-points, bands at 89 k-points): 86 s on 16 vCPUs (Intel Xeon).", "Our DFT code, r²SCAN single point with band energies, 2 runs (14 atoms): 36 s (75 k-points, bands at 4 k-points) and 38 s (81 k-points, bands at 18 k-points) on 4 vCPUs (AMD EPYC).", "Our DFT code, HSE06 single point with band energies (14 atoms, 45 k-points, bands at 3 k-points): 6.7 min on 16 vCPUs (Intel Xeon).", "Our DFT code, r²SCAN DFPT Γ-point phonons, permittivity and Born charges with their ground state (14 atoms, 81 k-points, further k-points of its own for the field's response): 3.0 min on 16 vCPUs (AMD EPYC).", "pydefect, finite-size charge corrections, 20 runs: 2 to 3 s each on 4 vCPUs, summing to 42 s.", "Its runs, timed or not, include those on the perfect crystal, and the semilocal search for the defect's structures."]}}